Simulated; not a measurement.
{"formula": "ZnIn2SnAs4", "space_group": "I-42m", "property": "surface energy and band edges", "of": {"face": "(0 0 1)", "termination": "half a plane of In, with 2 As at 1.56 Å beneath it as cut"}, "method": {"name": "r²SCAN+rVV10 on a slab, with HSE06 for the band edges that are marked so", "program": "dft", "known_error": "In our tests on ten faces, ionisation energies were on average 0.4 eV off in HSE06 and 0.8 in r²SCAN, and up to 1.1 and 1.7 too low (MgO), and seven faces' affinities 0.3 and 0.4 eV off on average, and up to 0.9 and 1.2; the surface energy is untested."}, "notes": ["The cut leaves half of one plane on each side, and a face that ends in a whole plane can have very different values.", "The cut breaks 11.3 In–As (2.62 Å) bonds per nm², for the two new faces together.", "The slab is bare and stoichiometric. A learned potential (PET-OMat) chose its cut and starting positions, from which r²SCAN+rVV10 relaxed it, with its middle held. A reconstruction may have been missed.", "The remaining notes are on the crystal's structure and ground state.", "The ground state's two gaps alone don't show whether spin–orbit coupling has inverted the bands.", "With spin–orbit coupling a gap in r²SCAN+rVV10 is usually too narrow, unless the bands are inverted, so it needn't be nearer the real one than the gap without."], "caution": "Some of these results are doubtful; see the notes after them.", "values": {"surface_energy_J_per_m2": 0.94, "ionisation_energy_eV": 4.61, "electron_affinity_eV": 4.4, "ionisation_energy_hse06_eV": 4.73, "electron_affinity_hse06_eV": 4.17, "gap_at_face_eV": 0.21, "tensile_surface_stress_averaged_over_directions_N_per_m": 0.5, "outer_atoms_move_out_from_slab_middle_A": {"In": -1.19}}, "structure": {"cell": {"a": 5.955, "c": 11.964}, "sites": [["Zn", "2a", 0, 0, 0], ["In", "4d", 0, 0.5, 0.25], ["Sn", "2b", 0, 0, 0.5], ["As", "8i", 0.2389, 0.2389, 0.1193]], "relaxed_in": "r²SCAN+rVV10", "starting_structure": "a calculated one from the Materials Project", "slab": {"atoms": 32, "thickness_A": 23.9, "surface_cell": {"a": 5.96, "b": 5.96, "gamma": 90.0}}}, "ground_state": {"method": "r²SCAN+rVV10", "program": "dft", "energy_above_hull_meV_per_atom": 6, "magnetic_order": "none"}, "notes_on_the_results": {"notes": ["Relaxing moves In atoms by up to 1.2 Å, so the values are of a face that has rearranged, and may no longer end as it was cut.", "The values leave out spin–orbit coupling, which takes the crystal's gap from 0.21 to 0.11 eV, and can move both band edges. If it inverts the bands, the real face may have states that cross the gap.", "Another cut of this face, which the learned potential puts about as low or lower, wasn't calculated to the end or failed a check.", "The remaining notes are on the crystal's structure and ground state.", "In r²SCAN+rVV10, a gap as narrow as this crystal's is often half the real one, or less."]}, "run_times": {"this_property": ["The learned potential PET-OMat, first guess at the structure, which DFT may not use (8 atoms): 11 s on 4 vCPUs (Intel Xeon).", "The learned potential PET-OMat, screening and relaxations of candidate slabs, 3 runs (at most 128 atoms): from 54 s (1 face) to 3.4 min (13 faces) on 16 vCPUs (Intel Xeon), summing to 5.2 min.", "r²SCAN+rVV10 single point, 24 runs: from 15 s (16 atoms, 96 k-points) to 4.8 min (64 atoms, 40 k-points, cell with vacuum) on 16 vCPUs (AMD EPYC), summing to 28 min.", "r²SCAN+rVV10 single point, 6 runs: from 13 s (8 atoms, 128 k-points) to 50 s (16 atoms, 105 k-points) on 4 vCPUs (AMD EPYC), summing to 2.8 min.", "r²SCAN+rVV10 relaxation in a fixed cell, 8 runs (cell with vacuum): from 21 s (24 atoms, 16 k-points, 4 steps) to 2.8 min (64 atoms, 8 k-points, 7 steps) on 16 vCPUs (AMD EPYC), summing to 10 min.", "r²SCAN+rVV10 single point with band energies, 4 runs (cell with vacuum): from 45 s (32 atoms, 25 k-points, bands at 28 k-points) to 3.6 min (64 atoms, 15 k-points, bands at 18 k-points) on 16 vCPUs (AMD EPYC), summing to 8.8 min.", "r²SCAN+rVV10 single point with band energies, 2 runs (8 atoms, bands at 1 k-point): 8 s (75 k-points) and 10 s (5×5×5 k-mesh) on 4 vCPUs (AMD EPYC).", "HSE06 single point (8 atoms, 75 k-points): 17 s on 16 vCPUs (AMD EPYC).", "HSE06 single point with band energies (8 atoms, 75 k-points, bands at 3 k-points): 46 s on 16 vCPUs (AMD EPYC).", "HSE06 single point, 2 runs (24 atoms, 9 k-points, cell with vacuum): 5.0 to 12 min each on 16 vCPUs (AMD EPYC).", "HSE06 single point, 2 runs (48 atoms, 6 k-points, cell with vacuum): 31 to 45 min each on 32 vCPUs (AMD EPYC).", "Together these used 59 vCPU-hours.", "These runs were for 6 cuts of its faces together."]}}